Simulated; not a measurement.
{"material": "bilayer NbOsSe₄", "family": "van der Waals bilayers", "design": {"layer": "NbOsSe4"}, "joint": "bilayer NbOsSe₄", "method": "Two layers in vacuum, at 0 K, with their atoms and lattice relaxed in r²SCAN+rVV10 (PAW, 500 eV, and 700 eV for the lattice). They are also pressed up to 1.2 Å closer and relaxed again, and the lower minimum is kept. Stiffnesses are those between the layers' centres of mass, with each plane of atoms free to move as a whole, and that for shear is the mean of two directions. The parted layers keep the joint's lattice. Where a crystal has two unlike gaps that alternate, only one is calculated. Band gaps are found on a k-mesh, where any spin–orbit shift is r²SCAN's, and any shift to HSE06 is interpolated from a mesh that may be coarser. Energies and forces have no spin–orbit coupling or dipole correction. No other stacking, magnetic order or charge-density wave is sought.", "check_against_measurements": {"summary": "Against the shear modes of few-layer graphene, hBN and 18 stacks of chalcogenides, measured by Raman scattering or pump and probe, the mean shear stiffness was 38% off in a change between two of them, and it met the check's bar only without Bi₂Te₃ (Zhao et al., 2014), which had been set aside beforehand. It was too low in every case, and by 26 to 62% in the tellurides, among them MnBi₂Te₄ (Bartram et al., 2022), the only magnet or ternary, and one crystal's softer direction was threefold off (Froehlicher et al., 2017). Against breathing modes the normal stiffness was too low in 17 of 20 crystals, and most of its error is from Bi₂Te₃ and MnBi₂Te₄, whose measurements others contradict. The gap was 0.15 Å wider on average than 26 bulk crystals' (Crystallography Open Database), or 0.08 Å without the four whose outermost atoms are pnictogens. The work of separation missed its bar, and at 0.19 J/m² off in a change did no better than predicting none.", "properties": {"shear stiffness": {"bar": "met", "least_change_taken_as_resolved": "40%"}, "normal stiffness": {"bar": "missed, with an error in a change of 76% on all 20 crystals, against a bar of 28%, and 104% for predicting no change", "least_change_taken_as_resolved": "80%"}, "gap between the layers": {"bar": "missed, with an error in a change of 0.33 Å, against a bar of 0.15, and 0.64 for predicting no change", "least_change_taken_as_resolved": "0.35 Å"}}, "failed": {"work of separation": "an error in a change of 0.19 J/m², against a bar of 0.10 and 0.19 for predicting no change"}}, "start": "The layers began as they lie in a library's structure of the crystal, which a learned potential had relaxed. The library doesn't list that structure as measured. Their gap began at 3.13 Å. Once relaxed, they were pressed 1.2 Å closer and relaxed again, which led to the same energy, within 0.002 J/m².", "spins": "The calculation has no spin polarisation.", "k_mesh": [15, 5], "values": {"normal_stiffness_GPa_per_nm": 58.7, "breathing_mode_per_cm": 26.1, "breathing_mode_share_of_rigid_motion": 1.0, "shear_stiffness_GPa_per_nm": 20.9, "shear_modes_per_cm": [8.5, 20.3], "gap_between_outermost_nuclei_angstrom": 2.666, "nearest_atoms": "Se–Se", "nearest_distance_angstrom": 3.55, "work_of_separation_J_per_m2": 0.363, "rigid_pull_angstrom_and_J_per_m2": [[-0.3575, 0.0616], [-0.1775, 0.0124], [0.0025, 0.0], [0.1825, 0.0092], [0.3625, 0.0309], [0.5425, 0.059], [0.7225, 0.0894], [0.9025, 0.1195], [1.0825, 0.1478]], "one_layer_as_it_lies_in_the_joint": {"method": "r²SCAN+rVV10 without spin–orbit coupling", "band_gap_eV": 0}, "bilayer": {"method": "r²SCAN+rVV10 without spin–orbit coupling", "band_gap_eV": 0}}, "structure_before_relaxing": {"lattice_angstrom": [[3.5623, 0.0, 0.0], [0.0, 11.7537, 0.0], [0.0, 0.0, 25.92]], "symbols": ["Nb", "Se", "Se", "Os", "Nb", "Se", "Se", "Se", "Se", "Os", "Se", "Se", "Nb", "Se", "Se", "Nb", "Se", "Se", "Os", "Se", "Os", "Se", "Se", "Se"], "positions_angstrom": [[1.781, 0.535, 9.625], [1.781, 2.328, 7.84], [0.0, 1.178, 11.392], [0.0, 2.841, 9.529], [0.0, 8.639, 9.571], [0.0, 10.979, 8.124], [1.781, 9.958, 11.059], [1.781, 4.056, 10.905], [0.0, 5.113, 8.358], [1.781, 6.331, 9.719], [1.781, 7.952, 7.82], [0.0, 6.884, 11.394], [0.0, 11.219, 16.332], [1.781, 10.576, 18.099], [1.781, 0.775, 14.831], [1.781, 3.115, 16.278], [0.0, 1.796, 17.765], [0.0, 9.426, 14.547], [1.781, 8.912, 16.235], [0.0, 3.802, 14.526], [0.0, 5.423, 16.426], [1.781, 4.87, 18.1], [0.0, 7.697, 17.612], [1.781, 6.641, 15.065]], "layer": [0, 0, 0, 0, 0, 0, 0, 0, 0, 0, 0, 0, 1, 1, 1, 1, 1, 1, 1, 1, 1, 1, 1, 1]}, "structure": {"lattice_angstrom": [[3.5118, 0.0, 0.0], [0.0, 11.7028, 0.0], [0.0, 0.0, 25.92]], "symbols": ["Nb", "Se", "Se", "Os", "Nb", "Se", "Se", "Se", "Se", "Os", "Se", "Se", "Nb", "Se", "Se", "Nb", "Se", "Se", "Os", "Se", "Os", "Se", "Se", "Se"], "positions_angstrom": [[1.756, 0.541, 9.84], [1.756, 2.291, 8.042], [0.0, 1.169, 11.594], [0.0, 2.821, 9.726], [0.0, 8.551, 9.81], [0.0, 10.925, 8.383], [1.756, 9.877, 11.262], [1.756, 4.021, 11.093], [0.0, 5.076, 8.517], [1.756, 6.273, 9.91], [1.756, 7.928, 8.049], [0.0, 6.797, 11.596], [0.0, 11.161, 16.119], [1.756, 10.524, 17.875], [1.756, 0.765, 14.664], [1.756, 3.146, 16.018], [0.0, 1.846, 17.506], [0.0, 9.416, 14.314], [1.756, 8.888, 15.992], [0.0, 3.779, 14.262], [0.0, 5.428, 16.132], [1.756, 4.9, 17.813], [0.0, 7.665, 17.369], [1.756, 6.648, 14.771]], "layer": [0, 0, 0, 0, 0, 0, 0, 0, 0, 0, 0, 0, 1, 1, 1, 1, 1, 1, 1, 1, 1, 1, 1, 1]}, "run_times": ["r²SCAN+rVV10 relaxation of the lattice in the DFT code, 2 runs (24 atoms): 580 to 1,182 s each on 16 vCPUs (AMD EPYC).", "r²SCAN+rVV10 relaxation, 3 runs (12 to 24 atoms): 62 to 313 s each on 16 vCPUs (AMD EPYC, Intel Xeon).", "r²SCAN+rVV10 single points, 13 runs (24 atoms): 134 to 3,122 s each on 16 vCPUs (AMD EPYC, Intel Xeon).", "r²SCAN+rVV10 band edges, 2 runs (12 to 24 atoms): 116 to 206 s each on 16 vCPUs (Intel Xeon)."]}